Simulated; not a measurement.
{"step": "Rh(hfac)(CO)2* → Rh(hfac)(CO)* + CO*", "covered_by": "NH*, 9 in the cell, or 5.7 a nm²", "abbreviations": {"hfac": "hexafluoroacetylacetonate, C5HO2F6"}, "face": "Rh(111)", "about": "Part of a network of reactions for the thermal atomic layer deposition of Rh on itself. The slab was cut from the crystal at rev-vdW-DF2's lattice (a = 3.811 Å), and is 6.6 Å thick, with its lowest 50% of atoms held. In rev-vdW-DF2's tests of this slab with Cl, CO and an adatom, a finer k-mesh than the energies' moved an energy of adsorption by up to 0.01 eV (0.6%), a wider cell (where the site was the same) by 0.04 eV (2.1%), and more held layers by 0.06 eV (3.0%), where the percentages are of those energies' mean size. The clean slab has no moment in rev-vdW-DF2, but r²SCAN+rVV10 has a magnetic state that is 3 meV an atom lower, which isn't used.", "method": "Plane-wave PAW DFT in our DFT code. rev-vdW-DF2 made the structures and vibrations, from starts that learned potentials proposed, and r²SCAN+rVV10, optB88-vdW and RPBE are single points on those structures. optB88-vdW is close kin to rev-vdW-DF2, so their agreement shows little. RPBE has no dispersion, so it binds large fragments too weakly, to the slab and to each other. A star marks what is adsorbed. Energies are electronic, with no zero-point energy unless they say so. PET-MAD ran with D3 dispersion. The slab is Rh100, with its lowest 50 atoms held, in a cell of 1.57 nm² by 25 Å, with a dipole correction. Its k-mesh is 2×2 shifted for structures and 3×3 for energies, which are extrapolated from a Gaussian smearing of 0.2 eV. Each energy had a search for lower electronic states. rev-vdW-DF2's also tested for a magnet, and the other methods have spin only where it found one. In a bond or a structure the slab's atoms are marked (s) and the layer's (l), and z is from the slab's highest atom under the layer alone. Atoms count as bonded within 1.22 times the sum of their covalent radii plus 0.1 Å, and hollows of different stacking aren't told apart. Wavenumbers are with the slab held still, so by the reduced mass the stretch of a bond to one of its atoms is too low, by up to about half where that atom is much the lighter. The layer is held still too, so the stretch of a heavy atom's bond to one of its light atoms can be several times too low. The layer's copies are spectators, and whatever the equation names is added to them. Every structure has that same count, which stay whole on the slab but are arranged anew, and its energy is taken against the layer alone, as its own search arranged it, which needn't be the lowest way. What is added can squeeze the spectators into the rest of a small cell, which can cost more than on a wide face at this coverage. Only a metal atom that is added, bare or in a complex, may bond to spectators, and not if one of its ligands is their like. Any other bond to one counts as another species, and so as another step. Whether such a layer would form, or last at a process's temperature, isn't tested here. Each reactant and product is at its lowest found, in a cell of its own with the whole layer. But Rh(hfac)(CO)2* was sought by landing the free molecule, so a lower form may lie behind a barrier. A path may pass through such a form, and the values still count from the given one.", "the_layer_alone_in_rev-vdW-DF2": {"copies_by_their_bonds": {"N to 3 Rh": 9}}, "search": "The learned potential PET-MAD began 18 scans and 40 guesses with the bonds half made, tried tops in 80 further arrangements of the spectators, and refined the lowest. DFT tried 3 of its lowest paths, and a lower one may exist. Moves between sites, of the spectators too, are taken to be faster than the step.", "known_errors": ["Against 15 barriers of small molecules on Ru, Rh, Ir and NiAl, derived from measurements (three are those of functionals that match molecular beams, one of them RPBE), the mean absolute error was 0.41 eV (46% of the mean size) in rev-vdW-DF2, 0.50 (55%) in r²SCAN+rVV10, 0.35 (39%) in optB88-vdW and 0.16 (18%) in RPBE. On average rev-vdW-DF2 put the 7 from the gas 0.56 eV (77%) too low, the 5 splittings on the surface 0.29 eV (31%) too low and the 3 recombinations 0.28 eV (22%) too high. In rev-vdW-DF2, 29 differences between them of over 0.2 eV (0.87 on average) were 58% off, and 86% had the right sign. So rev-vdW-DF2 missed our pass mark (0.2 eV and 25%, with differences under 50% off and 85% right in sign). RPBE met it. Trends between faces are barely tested. No measured case had a halogen, a precursor or a large ligand, or was on Mo or a silicide.", "In all 26 whole reactions that were checked against tabulated enthalpies (of metal halides, carbonyls and RuO₄), all four methods put the way from the gaseous precursor to the film too far uphill, by a mean 1.6 to 1.9 eV a molecule (47% to 57% of the mean size). Their spread doesn't show this error, and how it's shared among the steps is unknown.", "That check is of clean faces. Among spectators only two values were checked, water's binding among O on Ru and CO's barrier to burning among O on Rh (with 0.44 of a layer, against the measured 0.5), and the mean absolute error was 0.18 eV (20% of the mean size) in rev-vdW-DF2, 0.33 (37%) in r²SCAN+rVV10, 0.18 (21%) in optB88-vdW and 0.27 (30%) in RPBE. These are too few for a pass.", "A lower arrangement may exist. A fragment that is no step's reactant has seldom had such a start.", "Of 161 random states and tops on covered faces, a search twice as long from another seed found one lower by over 0.1 eV for 29 (18%), by 1.12 eV at most, and only a higher one for 25. It found one for 1 of the 2 that had none.", "In 14 random cases with no spin in the narrower cells, VASP's r²SCAN+rVV10 gave the saddles' heights over their two ends within 0.008 eV of this program's on average (1.0% of their mean size), and 0.04 eV at worst."], "outcome": "The top is a saddle that was converged on DFT's forces, with a negative curvature along its mode. DFT relaxations from its two sides gave the structures before and after it. Those could stop at 0.05 eV/Å, so either may be a shelf and no true minimum.", "top_above_the_reactants_eV": {"covered": {"rev-vdW-DF2": 0.32, "r²SCAN+rVV10": 0.34, "optB88-vdW": 0.36}, "clean": {"rev-vdW-DF2": 0.4, "r²SCAN+rVV10": 0.44, "optB88-vdW": 0.38, "RPBE": 0.27}}, "top_above_the_free_molecule_eV": {"covered": {"rev-vdW-DF2": -2.44, "r²SCAN+rVV10": -3.01, "optB88-vdW": -2.58, "RPBE": -0.22, "range": "2.79 eV, 135% of their mean size (0.57 eV without RPBE)", "signs": "agree"}, "clean": {"rev-vdW-DF2": -2.98, "r²SCAN+rVV10": -3.82, "optB88-vdW": -3.04, "RPBE": -0.14}}, "rise_of_the_top_from_the_clean_face_eV": {"rev-vdW-DF2": 0.54, "r²SCAN+rVV10": 0.8, "optB88-vdW": 0.46, "RPBE": -0.08, "range": "0.88 eV, 187% of their mean size (0.34 eV without RPBE)", "signs": "differ, but only by RPBE's"}, "entrance": "PET-MAD pressed the molecule through the layer onto the slab and lifted it off in several ways, and DFT relaxed only the highest point of the lowest one or two, with the height of its centre held and springs that keep its bonds from stretching far, which can raise it. A point whose layer then moved by over 0.8 Å is passed over, so the easiest way in may be lower. It lay 3.9 Å from the slab, and at -0.45 eV against the free molecule in rev-vdW-DF2. So no clear barrier over the gas was seen, but the potential may hide one further in.", "rates": {"about": "By transition-state theory, at kT/h over the highest in free energy of the top and the two sides, with no tunnelling, diffusion or count of equivalent paths. Where two fragments meet, a constant is per site, and is to be multiplied by both coverages. The adsorbate's atoms vibrate harmonically on a rigid slab, with imaginary modes and those under 50 cm⁻¹ raised to that, which understates the entropy of what is loosely bound. They leave out the layer's own vibrations and the entropy of its arrangements. The products apart have no energy here, so no rise to them is counted.", "°C": [200, 300, 400], "forward": {"rev-vdW-DF2_zero_point_change_to_the_top_eV": -0.03, "rev-vdW-DF2_prefactor_over_the_top_at_300_°C_per_s": "7.9e+12", "log10_rate_constant_per_s": {"rev-vdW-DF2": [9.8, 10.4, 10.8], "r²SCAN+rVV10": [9.5, 10.1, 10.6], "optB88-vdW": [9.3, 10.0, 10.5], "RPBE": [10.7, 11.1, 11.4], "range": [1.4, 1.1, 0.9], "range_without_RPBE": [0.5, 0.4, 0.3]}}, "from_the_gas": {"about": "Of an ideal gas that is trapped at every collision, and then either leaves or takes this step, on 15 sites a nm². It assumes a free way to where the path begins, which may be a ready hole in the layer, so the real chance may be orders of magnitude lower.", "collisions_per_site_and_s_at_10_Pa": [4200.0, 3800.0, 3500.0], "log10_chance_per_collision_if_the_way_in_is_free": {"rev-vdW-DF2": [0.0, 0.0, 0.0], "r²SCAN+rVV10": [0.0, 0.0, 0.0], "optB88-vdW": [0.0, 0.0, 0.0], "RPBE": [-3.9, -4.2, -4.4], "range": [3.9, 4.2, 4.4], "range_without_RPBE": [0.0, 0.0, 0.0]}}}, "in_rev-vdW-DF2": {"apart": {"Rh(hfac)(CO)2*": "Rh to 3 Rh; C to 1 Rh (×2)"}, "along_the_path": {"before": {"eV_against_the_top_on_the_structures_mesh": -0.35, "parting_Rh1–C2_Å": 2.01, "bonded": "Rh to 3 Rh; C to 1 Rh (×2)"}, "top": {"eV_against_the_top_on_the_structures_mesh": 0.0, "parting_Rh1–C2_Å": 2.71, "bonded": "Rh to 3 Rh; C to 1 Rh (×2)"}, "after": {"eV_against_the_top_on_the_structures_mesh": -0.22, "parting_Rh1–C2_Å": 3.28, "bonded": "Rh to 3 Rh; C to 3 Rh; C to 1 Rh"}}, "at_the_top": {"bonds_to_the_slab_Å": {"Rh1–Rh(s)": [2.56, 2.69, 2.73], "C2–Rh(s)": [1.86], "C4–Rh(s)": [1.96]}, "own_bonds_Å": {"C2–O3": 1.17, "Rh1–C4": 1.97, "C4–O5": 1.19, "Rh1–O6": 2.1, "O6–C7": 1.27, "C7–C8": 1.4, "C8–C10": 1.4, "Rh1–O11": 2.08, "C10–O11": 1.26, "C10–C12": 1.54, "C12–F13": 1.35, "C12–F14": 1.36, "C12–F15": 1.36, "C7–C16": 1.54, "C16–F17": 1.37, "C16–F18": 1.35, "C16–F19": 1.35}, "bader_charge_e": -0.73, "bader_charges_e": {"Rh1": 0.57, "C2": 0.86, "O3": -1.12, "C4": 0.81, "O5": -1.11, "O6": -1.07, "C7": 0.83, "C8": -0.05, "C10": 0.83, "O11": -1.05, "C12": 1.74, "F13": -0.63, "F14": -0.63, "F15": -0.62, "C16": 1.73, "F17": -0.63, "F18": -0.62, "F19": -0.63}, "work_function_eV": {"the_layer_alone": 3.68, "with_it": 4.39}, "wavenumbers_cm-1": "200i 21 26 31 40 44 58 71 76 80 92 103 126 129 167 178 204 224 237 241 251 256 309 340 374 393 417 440 448 467 471 485 503 508 559 569 656 676 714 732 779 788 923 1050 1059 1070 1116 1134 1137 1200 1260 1467 1508 1551 1762 1867 3110", "to_the_nearest_spectators_Å": ["F19–H(l) 2.22", "F13–H(l) 2.39", "C8–H(l) 2.41"], "structure_Å": "Rh1 0.00 0.00 2.06; C2 2.37 -1.27 1.70; O3 2.75 -1.52 2.77; C4 0.76 1.81 1.95; O5 1.14 2.50 2.83; O6 -0.30 -1.84 3.02; C7 -1.28 -2.07 3.78; C8 -2.36 -1.24 4.12; H9 -3.13 -1.64 4.78; C10 -2.45 0.11 3.74; O11 -1.63 0.80 3.07; C12 -3.72 0.85 4.22; F13 -3.77 2.12 3.77; F14 -4.84 0.22 3.79; F15 -3.78 0.89 5.58; C16 -1.33 -3.49 4.39; F17 -2.29 -4.24 3.78; F18 -1.62 -3.47 5.71; F19 -0.16 -4.14 4.24; Rh(s) 1.72 -0.67 0.06; Rh(s) 0.48 1.68 0.02; Rh(s) -0.93 -0.60 -0.25; H(l) 0.55 -4.41 2.15; H(l) -2.35 3.17 2.16; H(l) -3.46 -2.05 2.13"}}, "run_times": ["a search for a fragment's layers with the learned potential PET-MAD (162 atoms): 2,649 s on 16 vCPUs (AMD EPYC).", "anneals by molecular dynamics, and relaxations with a learned potential, and not DFT (118 atoms): 111 s on one shared H100.", "relaxations with a learned potential, and not DFT (118 atoms): 1 s on one shared H100.", "rev-vdW-DF2 relaxation of a slab in our DFT code, 4 runs (118 atoms): 83 to 121 s each on 16 vCPUs (AMD EPYC).", "rev-vdW-DF2 single point on a slab in our DFT code, with a search for lower electronic states, 4 runs (118 to 137 atoms): 56 to 1,492 s each on 16 vCPUs (AMD EPYC).", "a search for a fragment's poses with the learned potential PET-MAD (119 atoms): 3,265 s on 16 vCPUs (Intel Xeon).", "a search for a step's saddles with the learned potential PET-MAD, 2 runs (119 to 137 atoms): 1,345 to 2,241 s each on 16 vCPUs (Intel Xeon).", "a search for a fragment's poses among spectators with the learned potential PET-MAD (137 atoms): 2,695 s on 16 vCPUs (Intel Xeon).", "rev-vdW-DF2 search for a saddle and its ends in our DFT code, with the learned potential PET-MAD choosing the steps (137 atoms): 5,420 s on 16 vCPUs (Intel Xeon).", "r²SCAN+rVV10 single point on a slab in our DFT code, with a search for lower electronic states, 2 runs (118 to 137 atoms): 341 to 561 s each on 16 vCPUs (AMD EPYC, Intel Xeon).", "optB88-vdW single point on a slab in our DFT code, with a search for lower electronic states, 2 runs (118 to 137 atoms): 131 to 191 s each on 16 vCPUs (AMD EPYC, Intel Xeon).", "RPBE single point on a slab in our DFT code, with a search for lower electronic states, 2 runs (118 to 137 atoms): 106 to 118 s each on 16 vCPUs (AMD EPYC).", "rev-vdW-DF2 force constants of an adsorbate by finite differences in our DFT code, 4 runs (137 atoms): 945 to 1,410 s each on 16 vCPUs (AMD EPYC, Intel Xeon)."]}